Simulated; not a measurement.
{"formula": "Ta5Rh", "space_group": "Cmmm", "property": "Bader charges", "method": {"name": "r²SCAN, with Bader's analysis of the density", "program": "our DFT code", "known_error": "In our tests on over 100 crystals, our DFT code's and VASP's mean charges of an element differed by 0.01 e in the median, and by about 0.3 e at most, in perchlorates, where our DFT code's match a calculation with all the electrons."}, "notes": ["Sites are numbered by element in the order of the structure's list, and are given only where an element's atoms differ by 0.05 e or more.", "A Bader charge is not an oxidation state: in a salt it's usually smaller, and in an alloy it also counts how the atoms share the space.", "Our own script averages the atoms' charges, and gives any maximum of the density on a bond between two like atoms of a non-metal or metalloid to those atoms.", "Electrons between the atoms, as in an electride, count as an atom's unless the density has a maximum there.", "The values leave out spin–orbit coupling."], "caution": "The crystal's structure or ground state is in some doubt; see the notes after the results.", "structure": {"cell": {"a": 3.275, "b": 13.636, "c": 4.614}, "sites": [["Ta", "2a", 0, 0, 0], ["Ta", "4i", 0, 0.3333, 0], ["Ta", "4j", 0, 0.1631, 0.5], ["Rh", "2c", 0.5, 0, 0.5]], "relaxed_in": "r²SCAN", "starting_structure": "a calculated one from the Alexandria database"}, "values": {"mean_charges_e": {"Ta": 0.28, "Rh": -1.42}, "charges_of_unlike_sites_e": {"Ta1": 0.59, "Ta2": 0.07, "Ta3": 0.34}, "mean_basin_volumes_Å3": {"Ta": 16.7, "Rh": 19.6}}, "ground_state": {"method": "r²SCAN", "program": "our DFT code", "energy_above_hull_meV_per_atom": 32, "magnetic_order": "none"}, "notes_on_the_results": {"notes": ["The remaining notes are on the crystal's structure and ground state.", "The crystal lies 32 meV per atom above another structure of this formula, one from Alexandria in space group C2/m."]}, "run_times": {"this_property": ["Our DFT code, r²SCAN single point with Bader charges (6 atoms, 900 k-points): 48 s on 4 vCPUs (Intel Xeon)."]}}